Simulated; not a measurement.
{"formula": "Hf3Fe4Ge2Si2", "space_group": "Immm", "property": "plasma frequency and Fermi velocity", "method": {"name": "r²SCAN", "program": "The DFT code and BoltzTraP2 26.3.1", "known_error": "In our tests on 28 metals, its plasma frequencies missed the measured ones by 13% in the median and were mostly too high, most of all in the magnets Fe and FeSn, at 1.7 and 2.6 times the measured."}, "notes": ["BoltzTraP2 interpolated the bands from 1386 irreducible k-points. The sums over the Fermi surface are at 300 K, without spin–orbit coupling. The plasma frequency is Drude's, unscreened. All electrons are taken to have one mean free path λ, which isn't calculated. Correlations that make electrons heavier are left out.", "These are the figures of the magnetic order that is given, and can change much with that order.", "The remaining notes are on the crystal's structure and ground state.", "r²SCAN puts the magnetic metals Cr, Fe and Co too low in energy beside many of their compounds, so one that has been made can seem unstable, most of all where that element is among its competing phases.", "r²SCAN can give a metal moments that are too large, or that the real one lacks, and can choose the wrong order."], "caution": "The crystal's structure or ground state is in some doubt; see the notes after the results.", "structure": {"cell": {"a": 3.859, "b": 6.55, "c": 12.853}, "sites": [["Hf", "2a", 0, 0, 0], ["Hf", "4j", 0.5, 0, 0.3727], ["Fe", "8l", 0, 0.3125, 0.322], ["Ge", "4h", 0, 0.1996, 0.5], ["Si", "4i", 0, 0, 0.2208]], "relaxed_in": "r²SCAN", "starting_structure": "a calculated one from the Open Quantum Materials Database"}, "values": {"plasma_frequency_eV": 1.91, "rms_fermi_velocity_1e5_m_per_s": 2.06, "resistivity_times_mean_free_path_1e-16_ohm_m2": 29.6, "lowest_plasma_frequency_eV": 1.67, "highest_plasma_frequency_eV": 2.07, "resistivity_times_mean_free_path_along_best_axis_1e-16_ohm_m2": 26.1, "resistivity_times_mean_free_path_along_worst_axis_1e-16_ohm_m2": 38.2}, "ground_state": {"method": "r²SCAN", "program": "dft", "energy_above_hull_meV_per_atom": 24, "magnetic_order": "antiferromagnetic"}, "notes_on_the_results": {"notes": ["The plasma frequency is 2.07 eV along a, 1.95 along b and 1.67 along c, with a root mean square of 1.91. On their own k-mesh, these sums have 0.48 states per eV and atom at the Fermi level.", "The resistivity times λ is 26.1 × 10⁻¹⁶ Ω m² along a, 27.1 along b and 38.2 along c, with a harmonic mean of 29.6.", "The remaining notes are on the crystal's structure and ground state.", "In its magnetic order, a distortion shifts atoms by up to 0.03 Å, which is averaged out in the structure that is given."]}, "run_times": {"this_property": ["r²SCAN single point with band energies, 11 runs (22 atoms, 288 k-points, spin-polarised): from 1.8 min (bands at 78 k-points) to 3.7 min (bands at 320 k-points) on 16 vCPUs (AMD EPYC), summing to 34 min.", "BoltzTraP2, band interpolation and Boltzmann transport, 4 runs (22 atoms, 18 bands): from 5 s (78 irreducible k-points) to 21 s (1,386 irreducible k-points) on 4 vCPUs (AMD EPYC), summing to 40 s.", "Together these used 9.2 vCPU-hours."]}}